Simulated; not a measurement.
{"formula": "K2MgUTe4", "space_group": "P2/m", "property": "band gap", "method": {"name": "HSE06, without phonons or spin–orbit coupling", "program": "dft", "known_error": "We have no test on such magnets, and in our tests on four magnetic dioxides of actinides HSE06 missed the measured gap by 0.3 eV on average."}, "notes": ["The least direct gap is taken within one spin.", "HSE06 with spin–orbit coupling isn't set up here for magnets.", "Spin–orbit coupling, which is left out, splits a partly filled f shell, and may change this gap markedly.", "Coordinates of k are in the reciprocal axes of the conventional cell.", "The remaining notes are on the crystal's structure and ground state.", "A partly filled 5f shell has several states in r²SCAN, and a calculation can end in one that is up to 0.1 eV per atom above the lowest, with another gap and another ranking of the magnetic orders. In our tests, r²SCAN's volumes for metals with moments on uranium ran from 4% too small to 7% too large.", "DFT can miss strong correlation in the 5f bands of uranium, so the real states at the Fermi level may be quite different.", "r²SCAN+rVV10 can give a metal moments that are too large, or that the real one lacks, and can choose the wrong order."], "caution": "The crystal's structure or ground state is in some doubt; see the notes after the results.", "values": {"band_gap_eV": 1.63, "gap_type": "indirect", "valence_top_at": "Γ", "conduction_bottom_at": "zone-boundary point k = (0, 0.5, 0.5)", "least_direct_gap_eV": 1.95, "least_direct_gap_at": "Γ", "band_gap_with_spin_orbit_eV": null}, "structure": {"cell": {"a": 7.595, "b": 4.459, "c": 8.503, "beta": 108.03}, "sites": [["K", "1a", 0, 0, 0], ["K", "1e", 0.5, 0.5, 0], ["Mg", "1f", 0, 0.5, 0.5], ["U", "1g", 0.5, 0, 0.5], ["Te", "2m", 0.2296, 0, 0.701], ["Te", "2n", 0.2616, 0.5, 0.2879]], "relaxed_in": "r²SCAN+rVV10", "starting_structure": "a calculated one from the Alexandria database"}, "ground_state": {"method": "r²SCAN+rVV10", "program": "dft", "energy_above_hull_meV_per_atom": 18, "band_gap_eV": 0.0, "band_gap_with_spin_orbit_eV": 0.0, "magnetic_order": "ferromagnetic", "kind_of_order_is_decided_in_this_method": false}, "notes_on_the_results": {"notes": ["Both edges belong to the majority spin.", "The structure was relaxed as a metal's, since r²SCAN+rVV10 leaves it no gap.", "The remaining notes are on the crystal's structure and ground state.", "The ground state's moments on uranium are the spins alone, without the orbital moments that spin–orbit coupling brings. The real moments on uranium, and their order, may be quite different, and in many such metals they vanish.", "The magnetic order is undecided, since the lowest states are too close to rank with confidence."]}, "run_times": {"this_property": ["HSE06 single point with band energies, 2 runs (8 atoms, 54 k-points, bands at 11 k-points, spin-polarised): 17 to 51 min each on 16 vCPUs (Intel Xeon).", "PBEsol+U single point, 2 runs (8 atoms, 12 k-points, spin-polarised): 9 to 99 s each on 4 vCPUs (Intel Xeon).", "PBEsol+U search for the lowest filling of the orbitals (8 atoms, 12 k-points, spin-polarised, light settings): 5.5 min on 4 vCPUs (Intel Xeon).", "Together these used 19 vCPU-hours."]}}